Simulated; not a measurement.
{"formula": "BaSr4Pd2", "space_group": "Ima2", "property": "relaxed structure and formation energy", "method": {"name": "r²SCAN", "program": "dft", "known_error": "On alloys and other crystals with few anions or none in our tests, it missed measured formation enthalpies by 0.05 eV per atom and volumes by 1.5% on average. Its competing phases and elements may have used any of our builds. Put on one zero, their energies agreed within 0.13 meV per atom in nine of ten, but about one magnetic run in fifty ended in another state."}, "notes": ["The hull is built from a list of measured and predicted phases of these elements, in the same method. Most of those were relaxed by a learned potential and then loosely by DFT, which in a few left the potential's cell as it was.", "In our tests the cohesive energies of 22 transition metals missed by 0.4 eV per atom on average, and a compound carries its elements' errors in proportion.", "The states at the Fermi level are averaged over about 0.1 eV.", "A label such as Sr1 counts that element's sites, in the structure's order.", "The formation energy is relative to bcc Ba, fcc Sr (ferromagnetic in r²SCAN, unlike the real metal; the moments lower that metal by about 8 meV per Sr atom) and fcc Pd (ferromagnetic in r²SCAN, unlike the real metal; the moments lower that metal by about 10 meV per Pd atom).", "Our list of phases has no other structure of this formula, so none was compared."], "values": {"formation_energy_eV_per_atom": -0.34, "energy_above_hull_meV_per_atom": 68, "cohesive_energy_eV_per_atom": 2.83, "band_gap_eV": 0.0, "states_at_fermi_level_per_eV_per_atom": 0.62, "unenhanced_sommerfeld_coefficient_mJ_per_K2_per_mol_of_atoms": 1.46, "density_g_per_cm3": 4.02, "volume_Å3_per_atom": 41.3, "magnetic_order": "none", "dimensions_of_bonding": 3, "is_polar": true, "nearest_neighbours_Å": {"Sr–Pd": 3.0, "Ba–Pd": 3.23}, "neighbours": {"Ba": "2 Pd at 3.23 Å (83° apart) and 9 Sr at 4.00 to 4.44 Å", "Sr1": "2 Pd at 3.00 Å (91° apart), 5 Sr (2 at 3.98, 1 at 4.08 and 2 at 4.16 Å) and 2 Ba at 4.11 and 4.20 Å", "Sr2": "4 Pd (2 at 3.09 and 2 at 3.35 Å) and 1 Ba at 4.00 Å", "Sr3": "2 Pd at 3.01 and 3.03 Å (75° apart)", "Pd1": "4 Sr (2 at 3.00 and 2 at 3.35 Å) and 2 Ba at 3.23 Å", "Pd2": "6 Sr (2 at 3.01, 2 at 3.03 and 2 at 3.09 Å) [octahedron, angles 86 to 100°]"}, "shortest_distances_of_other_pairs_Å": {"Pd–Pd": 3.68}, "lowest_mixture_of_other_formulas": [{"formula": "Sr7Pd3", "space_group": "Pnma", "share_of_atoms": 0.714, "formation_energy_eV_per_atom": -0.425, "structure_is_by_analogy": true}, {"formula": "Ba2SrPd", "space_group": "Immm", "share_of_atoms": 0.286, "formation_energy_eV_per_atom": -0.367, "structure_is_from": "Alexandria"}], "energy_above_that_mixture_meV_per_atom": 68}, "structure": {"cell": {"a": 8.595, "b": 18.371, "c": 7.323}, "sites": [["Ba", "4b", 0.25, 0.1022, 0], ["Sr", "4b", 0.25, 0.5045, 0.0068], ["Sr", "4b", 0.25, 0.6154, 0.4903], ["Sr", "8c", 0.0052, 0.6878, 0.0325], ["Pd", "4a", 0, 0, 0.7927], ["Pd", "4b", 0.25, 0.7409, 0.7708]], "relaxed_in": "r²SCAN", "before_relaxation": {"source": "a calculated one from the Alexandria database", "space_group": "Ima2", "cell": {"a": 8.67, "b": 18.221, "c": 7.301}, "sites": [["Ba", "4b", 0.25, 0.1064, 0], ["Sr", "4b", 0.25, 0.5046, 0.0001], ["Sr", "4b", 0.25, 0.6141, 0.4872], ["Sr", "8c", 0.0037, 0.6865, 0.0367], ["Pd", "4a", 0, 0, 0.7887], ["Pd", "4b", 0.25, 0.7391, 0.773]]}}, "notes_on_the_results": {"notes": ["DFT reaches this structure both by itself and after a learned potential has taken the relaxation's first steps. No distortion of lower symmetry was looked for, except any that an order of spins or orbitals brings, so the crystal may be unstable against one.", "No moments survive from a start with parallel spins."]}, "run_times": {"relaxation_and_ground_state": ["The learned potential PET-MAD, first guess at the structure, which DFT may not use (14 atoms): 18 s on 4 vCPUs (Intel Xeon).", "r²SCAN single point, 3 runs (14 atoms): from 25 s (64 k-points, light settings) to 41 s (16 k-points, spin-polarised) on 4 vCPUs, summing to 99 s.", "r²SCAN single point (14 atoms, 64 k-points, spin-polarised, light settings): 26 s on 16 vCPUs (AMD EPYC).", "r²SCAN relaxation, 3 runs (14 atoms): from 15 s (32 k-points, 4 steps) to 25 s (147 k-points, 2 steps) on 16 vCPUs (AMD EPYC), summing to 63 s.", "r²SCAN single point with band energies (14 atoms, 96 k-points, bands at 77 k-points): 32 s on 16 vCPUs (AMD EPYC).", "Together these used 40 vCPU-minutes."]}}